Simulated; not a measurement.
{"material": "amorphous Al₇₅Si₂₅ oxynitride with 50% N", "nominal_atomic_percent": {"Al": 32.61, "N": 28.26, "O": 28.26, "Si": 10.87}, "how_its_cells_were_made": "The learned potential PET-MAD-S 1.6 cooled 6 melts of about 100 atoms (starting temperature 3700 to 4300 K) at 82 to 94 K/ps, with its pressure corrected to DFT's, to 45% of their starting temperature, and then to 300 K in a few ps. VASP, in r²SCAN+rVV10 without spin, then relaxed each glass's atoms and volume at 0 K. Springs kept the hot anions from pairing. So fast a quench leaves more disorder than a real glass has, and the composition may really crystallise or unmix.", "cell": "Number 3 of 6. One cell's values scatter about the glass's.", "atoms_in_the_cell": {"Al": 33, "N": 29, "O": 28, "Si": 11}, "structure": {"method": "A learned potential's quench, last relaxed in r²SCAN+rVV10 by our DFT code.", "cubic_cell_side_angstrom": 10.4, "positions_angstrom": {"Al": [[2.01, 6.25, 6.62], [7.39, 6.28, 5.46], [4.22, 1.06, 0.87], [5.14, 4.12, 1.13], [10.03, 10.1, 8.81], [3.5, 7.72, 4.47], [0.71, 4.73, 8.19], [8.53, 1.02, 3.08], [7.08, 6.67, 8.48], [7.07, 2.3, 0.59], [2.2, 9.32, 6.88], [5.04, 9.21, 8.69], [10.3, 6.2, 2.72], [4.62, 8.32, 1.37], [9.9, 0.76, 6.01], [3.62, 1.6, 7.9], [2.76, 4.69, 3.42], [0.64, 8.97, 4.65], [7.35, 1.01, 8.06], [5.26, 5.08, 4.21], [3.0, 9.99, 3.13], [5.92, 3.83, 7.25], [7.9, 4.38, 9.6], [8.09, 9.21, 5.51], [3.98, 2.41, 3.66], [4.84, 6.55, 6.94], [1.52, 1.72, 2.91], [9.67, 3.98, 6.26], [9.6, 6.91, 6.68], [8.0, 4.94, 2.19], [1.65, 2.27, 10.05], [2.19, 4.87, 0.62], [1.72, 7.88, 1.75]], "N": [[9.7, 8.48, 9.88], [1.53, 3.09, 1.38], [4.0, 10.04, 7.3], [9.67, 4.52, 2.72], [3.34, 1.2, 2.44], [2.06, 7.86, 5.65], [1.49, 9.11, 8.65], [6.46, 10.28, 5.77], [2.25, 3.04, 4.19], [1.92, 4.0, 9.3], [0.5, 6.59, 7.95], [8.57, 6.86, 1.95], [7.7, 0.75, 1.41], [7.76, 2.37, 9.29], [0.17, 1.37, 9.39], [3.96, 5.02, 0.1], [4.48, 3.21, 8.16], [8.84, 0.07, 7.38], [7.33, 7.86, 4.47], [10.28, 2.44, 5.61], [7.03, 4.17, 0.92], [5.88, 5.26, 5.96], [9.45, 3.97, 8.17], [3.41, 5.85, 7.72], [4.5, 4.04, 2.9], [3.3, 8.22, 2.63], [6.28, 0.03, 9.24], [1.16, 4.6, 6.34], [3.05, 0.97, 9.75]], "O": [[3.86, 8.73, 10.03], [6.87, 2.33, 6.72], [8.19, 6.3, 9.8], [7.21, 8.54, 0.38], [2.33, 2.03, 6.82], [3.64, 5.92, 4.42], [5.3, 2.36, 0.69], [7.39, 1.97, 4.06], [0.95, 10.19, 6.06], [1.34, 10.34, 3.56], [5.61, 7.57, 8.27], [10.05, 1.86, 2.53], [9.7, 8.24, 5.61], [0.52, 7.8, 3.1], [1.72, 9.48, 0.92], [3.91, 9.76, 4.6], [7.89, 7.21, 7.06], [9.55, 3.54, 0.26], [4.84, 7.92, 5.78], [1.75, 5.67, 2.3], [1.36, 6.86, 0.2], [5.82, 7.3, 2.1], [5.28, 9.99, 1.27], [6.94, 5.54, 3.53], [6.69, 4.95, 8.42], [8.99, 5.5, 5.66], [4.95, 2.05, 5.04], [9.08, 10.38, 4.46]], "Si": [[9.44, 2.58, 9.2], [0.68, 7.66, 9.28], [2.47, 9.74, 9.92], [4.91, 9.61, 5.87], [7.16, 7.23, 2.98], [10.28, 3.31, 1.74], [6.46, 1.54, 5.29], [3.58, 4.53, 8.85], [6.78, 10.11, 0.46], [1.51, 2.96, 5.77], [8.54, 7.61, 0.36]]}}, "density": {"method": "The volume that VASP's r²SCAN+rVV10 gave after the learned potential's quench.", "known_error": "It was 4% from the measured density (root mean square) in 45 oxide glasses and dense films.", "g_per_cm3": 3.03}, "thermal_conductivity": {"method": "Calculated by the harmonic theory of Allen and Feldman, in r²SCAN+rVV10 without spin, by our plane-wave PAW DFT code. That relaxed the cell's atoms again at its volume, to 0.003 eV/Å, and found its force constants by perturbation theory, at 500 eV and Γ. They were interpolated to 4×4×4 wavevectors, with the long-ranged forces of the Born charges. A mode's diffusivity sums its couplings to the others by the heat flux, and we gave that sum's delta function a Gaussian's standard deviation of 1.6 meV, which is four spacings of the lower half of the modes. The modes have Bose–Einstein statistics, and the structure is frozen at every temperature. Anharmonicity, the long free paths of sound waves, any electrons' heat and a film's interfaces are left out.", "known_error": "It usually reads low, and it failed its check on films. For about 55 bulk oxide glasses at room temperature, it gave a median 0.8 of the measured value, and 0.65 to 1.1 for eight in ten. About a quarter of those were measured as diffusivities, which we multiplied by our own heat capacities. For 19 oxide and nitride films the median was 0.8 too, but that range was 0.5 to 1.6, and it predicted the changes between one laboratory's films no better than assuming none. In–Zn and In–Ga–Zn oxides read 0.45 to 0.75, and no oxide of Hf or Zr could be checked. Other temperatures are nearly unchecked, and the cold values can be much lower still, as Si₃N₄'s was at 100 K.", "cautions": ["Some of these results are doubtful; see the notes after them."], "at_300_k_w_per_m_k": 1.36, "along_x_y_and_z_at_300_k_w_per_m_k": [1.37, 1.38, 1.32], "by_temperature_w_per_m_k": {"100 K": 0.509, "150 K": 0.814, "200 K": 1.05, "250 K": 1.23, "300 K": 1.36, "400 K": 1.53, "500 K": 1.63, "600 K": 1.69}, "notes_on_the_results": {"cautions": ["In this cell, halving or doubling the Gaussian changes the value at 100 K by 11%."]}}, "dielectric_response": {"method": "Perturbation theory in r²SCAN+rVV10 by our DFT code, on a shifted 2×2×2 mesh, with the ions' part from the harmonic modes at Γ. One soft mode can dominate that part in a cell.", "known_error": "These weren't themselves checked against measurements. In 356 oxide cells both constants were a median 2% above those of a method in VASP, whose static constant erred by about 25% against measured oxides. That one was 1.6 to 1.8 times too high for five of nine films with much La or Zr, and only 0.4 to 0.6 of the four highest measured constants, those of Nb₂O₅, SrTa₂O₆, LaLuO₃ and a bismuth borate.", "electronic_dielectric_constant": 3.48, "static_dielectric_constant": 8.53, "mean_born_charges_e": {"Al": 2.72, "N": -2.3, "O": -2.02, "Si": 3.07}}, "run_times": ["r²SCAN+rVV10 relaxation, perturbation theory with a field and Allen–Feldman sums in our DFT code (101 atoms): 324 s on 16 vCPUs (AMD EPYC)."]}